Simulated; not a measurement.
{"formula": "BaRhIrGe2", "space_group": "I-4m2", "property": "optical response and colour of a metal", "method": {"name": "r²SCAN", "program": "dft", "known_error": "In our tests on 21 metals, its reflectance near 633 nm missed the measured one by 4 percentage points in the median, but by 19 to 28 in copper, TiN and AuAl₂, and in an earlier test by 38 in VN."}, "notes": ["The spectrum is that of independent particles, without local fields or spin–orbit coupling. The free electrons' damping isn't calculated, but taken as 0.1 eV. The transitions between bands are smeared by 0.1 eV, and their lifetimes, which would smooth peaks and dips, are left out.", "A reflectance is a flat surface's at normal incidence, and the colour is that of its mirror reflection in daylight. They and ε are means over polarisations. The film is free-standing and has that mean ε, and the sunlight is AM1.5G. The sphere is far smaller than the wavelength, and a value for a range is a mean over photon energy. The dip is the lowest clear local minimum from 390 to 750 nm, and its place is only rough.", "The lowest plasmon is taken as the first energy at which ε₁ rises through zero with an ε₂ under 2, or under 5 if that zero is sharp. The strongest peak of energy loss can lie far higher. Over 8 eV ε₁ often grazes zero, so the plasmon can be many eV wide, and another zero could have counted. Its energy hasn't been tested against measurement."], "values": {"unscreened_plasma_energy_of_free_electrons_eV": 3.07, "least_unscreened_plasma_energy_over_polarisations_eV": 2.6, "polarisation_of_plasmon_and_onset": "along c", "lowest_plasmon_eV": 12.42, "interband_onset_eV": null, "reflectance_percent": {"450 nm": 42, "550 nm": 42, "633 nm": 50, "650 nm": 52}, "permittivity_at_633_nm": {"ε1": 0.69, "ε2": 14}, "dip_in_reflectance": {"wavelength_nm": 410, "reflectance_percent": 40}, "interband_ε2": {"0.5 eV": 23, "0.75 eV": 21, "1 eV": 19, "1.25 eV": 18, "1.5 eV": 21, "2 eV": 13, "3 eV": 11, "5 eV": 5.7}, "colour_CIELAB": {"L*": 72, "a*": 5, "b*": 2, "C*": 5}, "sunlight_absorbed_by_an_opaque_piece_percent": 51, "daylight_through_a_10_nm_film_percent": 33, "width_of_hyperbolic_range_eV": 0.0, "absorption_of_a_small_sphere_in_water_um2_per_um3": {"400 to 700 nm": 17, "700 to 1350 nm": 5.5}, "mean_interband_ε2_from_800_to_2500_nm": 20}, "structure": {"cell": {"a": 4.188, "c": 12.196}, "sites": [["Ba", "2a", 0, 0, 0], ["Rh", "2c", 0, 0.5, 0.25], ["Ir", "2d", 0, 0.5, 0.75], ["Ge", "4e", 0, 0, 0.3526]], "relaxed_in": "r²SCAN", "starting_structure": "a calculated one from the Open Quantum Materials Database"}, "ground_state": {"method": "r²SCAN", "program": "dft", "energy_above_hull_meV_per_atom": 0, "magnetic_order": "none"}, "notes_on_the_results": {"notes": ["The free electrons' plasma energy is 3.07 eV (2.6 across c and 3.8 along c). The plasmon is given for light polarised along c, where the crystal conducts best. That polarisation's ε₁ first rises through zero at 1.10 eV, but with an ε₂ of 17 that is too damped to count as a plasmon. The lowest zero that is sharp, or has little loss, is the plasmon at 12.42 eV.", "Up to 8 eV, the mean ε₂ of the transitions between bands has local peaks of 23 at 0.5 eV, 23 at 1.6 eV, 7.0 at 5.4 eV and 6.1 at 7.5 eV. For light polarised along c, the ε₂ of the transitions between bands is already over 1 at 0.3 eV, the lowest energy that is looked at, so no onset is given. A clear window, in which it stays under 1 just above the plasmon, is looked for only where the plasmon lies under 5 eV.", "At 633 nm, by axis, ε is 3.3 + 17i across c and −4.5 + 8.8i along c. Depending on the polarisation, it reflects 48% across c and 54% along c, a contrast of 6 points.", "Between 0.5 and 5 eV, a small sphere of it in water absorbs with its most prominent peak at 2.22 eV, where its cross-section for each volume is 18 μm² per μm³ and ε is −0.88 + 6.0i for the polarisation that absorbs most. By 5 eV that cross-section has risen further, to 56. The sphere's plasmon needs ε₁ near −3.5 and a small ε₂.", "From 3.22 eV to 4.84 eV, ε₁ is negative for one polarisation and positive for another, and that is the widest of several such stretches. But to count as hyperbolic it has to be larger in size than ε₂ in both, and no such range is 0.05 eV wide. Within that stretch it comes nearest at 4.00 eV, where ε is −2.8 + 7.7i across c and 3.7 + 5.8i along c."]}, "run_times": {"this_property": ["r²SCAN single point with independent-particle optics (5 atoms, 576 k-points, 46 empty bands, k·p interpolation between the k-points): 18 min on 4 vCPUs (AMD EPYC)."]}}